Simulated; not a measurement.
{"formula": "CuAu2", "space_group": "C2/m", "property": "plasma frequency and Fermi velocity", "method": {"name": "r²SCAN", "program": "The DFT code and BoltzTraP2 26.3.1", "known_error": "In our tests on 28 metals, its plasma frequencies missed the measured ones by 13% in the median and were mostly too high, most of all in the magnets Fe and FeSn, at 1.7 and 2.6 times the measured."}, "notes": ["BoltzTraP2 interpolated the bands from 4730 irreducible k-points. The sums over the Fermi surface are at 300 K, without spin–orbit coupling. The plasma frequency is Drude's, unscreened. All electrons are taken to have one mean free path λ, which isn't calculated. Correlations that make electrons heavier are left out."], "caution": "The crystal's structure or ground state is in some doubt; see the notes after the results.", "structure": {"cell": {"a": 9.434, "b": 2.857, "c": 7.576, "beta": 113.75}, "sites": [["Cu", "4i", 0.185, 0, 0.0877], ["Au", "4i", 0.1654, 0, 0.5918], ["Au", "4i", 0.4993, 0, 0.2113]], "relaxed_in": "r²SCAN", "starting_structure": "a calculated one from the Alexandria database"}, "values": {"plasma_frequency_eV": 7.81, "rms_fermi_velocity_1e5_m_per_s": 11.5, "resistivity_times_mean_free_path_1e-16_ohm_m2": 9.55, "lowest_plasma_frequency_eV": 7.64, "highest_plasma_frequency_eV": 8.11, "resistivity_times_mean_free_path_along_best_axis_1e-16_ohm_m2": 9.09, "resistivity_times_mean_free_path_along_worst_axis_1e-16_ohm_m2": 10.2}, "ground_state": {"method": "r²SCAN", "program": "dft", "energy_above_hull_meV_per_atom": 17, "magnetic_order": "none"}, "notes_on_the_results": {"notes": ["The plasma frequency is 8.11 eV at 12° from a, 7.68 along b and 7.64 at 12° from the normal to the ab plane, with a root mean square of 7.81. On their own k-mesh, these sums have 0.28 states per eV and atom at the Fermi level.", "The resistivity times λ is 9.09 × 10⁻¹⁶ Ω m² at 12° from a, 9.44 along b and 10.2 at 12° from the normal to the ab plane, with a harmonic mean of 9.55.", "The remaining notes are on the crystal's structure and ground state.", "The crystal lies 17 meV per atom above another structure of this formula, one from Alexandria in space group I4/mmm."]}, "run_times": {"this_property": ["r²SCAN single point with band energies (6 atoms, 525 k-points, bands at 216 k-points): 48 s on 4 vCPUs (Intel Xeon).", "r²SCAN single point with band energies, 10 runs (6 atoms, 525 k-points): from 12 s (bands at 320 k-points) to 23 s (bands at 1,182 k-points) on 16 vCPUs (Intel Xeon), summing to 3.0 min.", "BoltzTraP2, band interpolation and Boltzmann transport, 3 runs (6 atoms, 6 bands): from 11 s (216 irreducible k-points) to 22 s (1,598 irreducible k-points) on 4 vCPUs (Intel Xeon), summing to 44 s.", "BoltzTraP2, band interpolation and Boltzmann transport (6 atoms, 6 bands, 4,730 irreducible k-points): 56 s on 32 vCPUs (Intel Xeon).", "Together these used 84 vCPU-minutes."]}}